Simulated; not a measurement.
{"formula": "Ca2YSbO6", "space_group": "R3", "property": "electric field gradients and quadrupole couplings", "method": {"name": "r²SCAN", "program": "dft", "known_error": "In our tests on 74 crystals, 83 quadrupole couplings of various elements lay typically 10% from the measured ones, and within 25% four times in five, though small ones can be far off."}, "notes": ["The gradients are for atoms at rest. Vzz is the tensor's principal value of largest size. A coupling is the size of eQVzz/h, for the isotope's tabulated quadrupole moment Q (Stone, IAEA, INDC(NDS)-0833, 2021). A site's number counts its element's sites in the structure's order.", "Spin–orbit coupling is left out, which can move the gradients at and beside Sb. In our tests it moved some heavy elements' by next to nothing, and Bi's in Bi₂Se₃ by over half.", "The remaining notes are on the crystal's structure and ground state.", "The gap in r²SCAN is typically 20 to 30% too narrow, by our tests."], "values": {"sites": {"Ca1": {"Vzz_1e21_V_per_m2": 4.08, "asymmetry": 0.0, "isotope": "43Ca", "quadrupole_coupling_size_MHz": 4.03, "highest_NQR_line_MHz": 0.863}, "Ca2": {"Vzz_1e21_V_per_m2": 2.37, "asymmetry": 0.0, "isotope": "43Ca", "quadrupole_coupling_size_MHz": 2.33, "highest_NQR_line_MHz": 0.5}, "Y": {"Vzz_1e21_V_per_m2": 2.33, "asymmetry": 0.0}, "Sb": {"Vzz_1e21_V_per_m2": 0.71, "asymmetry": 0.0, "Vzz_axis": "along c", "isotope": "121Sb", "quadrupole_coupling_size_MHz": 9.3, "highest_NQR_line_MHz": 2.79}, "O1": {"Vzz_1e21_V_per_m2": 8.08, "asymmetry": 0.1, "isotope": "17O", "quadrupole_coupling_size_MHz": 5.0, "highest_NQR_line_MHz": 1.5}, "O2": {"Vzz_1e21_V_per_m2": 6.63, "asymmetry": 0.27, "isotope": "17O", "quadrupole_coupling_size_MHz": 4.1, "highest_NQR_line_MHz": 1.21}}}, "structure": {"cell": {"a": 5.688, "c": 14.411}, "sites": [["Ca", "3a", 0, 0, 0], ["Ca", "3a", 0, 0, 0.4979], ["Y", "3a", 0, 0, 0.2253], ["Sb", "3a", 0, 0, 0.7195], ["O", "9b", 0.0085, 0.4051, 0.4576], ["O", "9b", 0.0816, 0.711, 0.2993]], "relaxed_in": "r²SCAN", "starting_structure": "a calculated one from the Alexandria database"}, "ground_state": {"method": "r²SCAN", "program": "dft", "energy_above_hull_meV_per_atom": 22, "magnetic_order": "none"}, "notes_on_the_results": {"notes": ["By Löwdin's projections, Sb's p orbital along the axis of Vzz holds 0.60 electrons, and the two across it 0.60 each on average. These counts move charge from anions to cations, so they compare only between sites with like neighbours, and to about 0.03 electron. In our tests an imbalance of under 0.2 electron followed the gradient poorly.", "The remaining notes are on the crystal's structure and ground state.", "The crystal lies 22 meV per atom above another structure of this formula, one from our own calculations in space group P2_1/c."]}, "run_times": {"this_property": ["r²SCAN single point with electric field gradients (10 atoms, 7×7×7 k-mesh): 14 s on 4 vCPUs (AMD EPYC).", "r²SCAN single point (10 atoms, 7×7×7 k-mesh): 21 s on 4 vCPUs (AMD EPYC).", "Together these used 2.3 vCPU-minutes."]}}